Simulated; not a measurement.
{"formula": "AgPd2O4", "space_group": "Fd-3m", "property": "band gap", "method": {"name": "HSE06, without phonons or spin–orbit coupling", "program": "dft", "known_error": "In our tests HSE06 closed several narrow gaps, of up to 0.3 eV, and an optical one of 0.75 eV. A zero can also be false where the real crystal has a lower symmetry."}, "notes": ["The calculation keeps the crystal's symmetry, so it could miss a gap that needs orbitals or charges to order, or atoms to pair.", "The remaining notes are on the crystal's structure and ground state.", "r²SCAN puts Cu's and Ag's filled d levels too high, so such a compound's gap is typically 0.8 to 1.5 eV too narrow, and can close."], "structure": {"origin_choice": 2, "cell": {"a": 8.92}, "sites": [["Ag", "8a", 0.125, 0.125, 0.125], ["Pd", "16d", 0.5, 0.5, 0.5], ["O", "32e", 0.27, 0.27, 0.27]], "relaxed_in": "r²SCAN", "starting_structure": "a calculated one from the Open Quantum Materials Database"}, "values": {"band_gap_eV": 0.0}, "ground_state": {"method": "r²SCAN", "program": "dft", "energy_above_hull_meV_per_atom": 77, "band_gap_eV": 0.0, "magnetic_order": "none"}, "notes_on_the_results": {"notes": ["The valence and conduction bands overlap, by at least 0.64 eV."]}, "run_times": {"this_property": ["HSE06 single point with band energies (14 atoms, 5×5×5 k-mesh, bands at 6 k-points): 44 s on 16 vCPUs (Intel Xeon).", "HSE06 single point (14 atoms, 5×5×5 k-mesh): 20 s on 16 vCPUs (Intel Xeon).", "Together these used 17 vCPU-minutes."]}}